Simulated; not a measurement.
{"formula": "Ba2Pd4AuSb3", "space_group": "P-4m2", "property": "Mössbauer parameters", "of": {"nucleus": "121Sb"}, "method": {"name": "r²SCAN", "program": "dft", "known_error": "In our tests its isomer shifts missed 16 measured ones by 0.5 mm/s on average, and its quadrupole couplings missed 83 measured ones of various elements, three of them Sb's, by 10% in the median."}, "notes": ["The parameters are for atoms at rest. Velocities are for the γ ray of 37.13 keV. The coupling is eQVzz, for the ground level's tabulated quadrupole moment Q of −543 mb (Stone, IAEA, INDC(NDS)-0833, 2021). A site's number counts its element's sites in the structure's order.", "The isomer shift is against InSb, from the density at the nucleus by a straight line that is fitted to the measured shifts of 16 sites. In our tests that line put InSb itself at +0.47 mm/s, and not at zero. How well it ranks similar crystals hasn't been tested.", "Spin–orbit coupling is left out, which can move the gradients at and beside Au and Sb. In our tests it moved some heavy elements' by next to nothing, and Bi's in Bi₂Se₃ by over half."], "caution": "Some of these results are doubtful; see the notes after them.", "values": {"sites": {"Sb1": {"isomer_shift_mm_per_s": 0.35, "quadrupole_coupling_mm_per_s": 6.7, "Vzz_1e21_V_per_m2": -15.3, "asymmetry": 0, "Vzz_axis": "along c"}, "Sb2": {"isomer_shift_mm_per_s": 0.99, "quadrupole_coupling_mm_per_s": -0.85, "Vzz_1e21_V_per_m2": 1.95, "asymmetry": 0.71, "Vzz_axis": "along c (towards a neighbouring Pd)"}}, "mean_isomer_shift_mm_per_s": 0.78}, "structure": {"cell": {"a": 4.751, "c": 10.622}, "sites": [["Ba", "2g", 0, 0.5, 0.2539], ["Pd", "1a", 0, 0, 0], ["Pd", "1b", 0.5, 0.5, 0], ["Pd", "2g", 0, 0.5, 0.6247], ["Au", "1c", 0.5, 0.5, 0.5], ["Sb", "1d", 0, 0, 0.5], ["Sb", "2g", 0, 0.5, 0.877]], "relaxed_in": "r²SCAN", "starting_structure": "a calculated one from the Alexandria database"}, "ground_state": {"method": "r²SCAN", "program": "dft", "energy_above_hull_meV_per_atom": 15, "magnetic_order": "none"}, "notes_on_the_results": {"notes": ["At Sb2, a coarser mesh of k-points changes the quadrupole coupling by 0.08 mm/s.", "By Löwdin's projections, Sb1's valence shell holds 1.57 s and 3.53 p electrons, of which the p orbital along the axis of Vzz holds 1.23 electrons, and the two across it 1.15 each on average; Sb2's valence shell holds 1.55 s and 3.50 p electrons, of which the p orbital along the axis of Vzz holds 1.15 electrons, and the two across it 1.17 each on average. These counts move charge from anions to cations, so they compare only between sites with like neighbours, and to about 0.03 electron. In our tests an imbalance of under 0.2 electron followed the gradient poorly. In a few test crystals an s electron was worth about −19 mm/s of shift, and a p electron +1."]}, "run_times": {"this_property": ["r²SCAN single point with electric field gradients (10 atoms, 1,620 k-points): 26 s on 16 vCPUs (AMD EPYC).", "r²SCAN single point with electric field gradients (10 atoms, 768 k-points): 68 s on 4 vCPUs (AMD EPYC).", "r²SCAN single point (10 atoms, 384 k-points): 52 s on 4 vCPUs (AMD EPYC).", "Together these used 15 vCPU-minutes."]}}